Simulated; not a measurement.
{"formula": "Tl2SrSiO4", "space_group": "Pmn2_1", "property": "effective masses", "method": {"name": "r²SCAN+rVV10 without spin–orbit coupling or phonons, as the bare bands' conductivity masses, averaged over each edge's carriers at 300 K", "program": "The DFT code and BoltzTraP2 26.3.1", "known_error": "In our tests against HSE06 with spin–orbit coupling, r²SCAN's mean masses were 8% off for the electrons of 12 semiconductors and 13% off for the holes of nine, which were mostly too light."}, "notes": ["The layers lie in the ac plane.", "A carrier's mass is the harmonic mean over directions.", "The distance to the next band is the least at one k-point, among the states within 0.1 eV of the edge.", "Spin–orbit coupling on its heavy atoms can change the masses markedly.", "Coordinates of k are in the reciprocal axes of the conventional cell.", "The remaining notes are on the crystal's structure and ground state.", "The gap in r²SCAN+rVV10 is typically 20 to 30% too narrow, by our tests."], "values": {"electron_mass_mₑ": 0.51, "electron_masses_by_direction_mₑ": {"along a": 0.24, "along c": 1.1, "along b": 1.1}, "electron_mass_within_layers_mₑ": 0.4, "electron_density_of_states_mass_mₑ": 0.65, "effective_density_of_conduction_states_at_300_K_per_cm3": 1.3e+19, "conduction_bottom_at": "Γ", "distance_to_the_next_conduction_band_eV": 1.37, "hole_mass_mₑ": 0.7, "hole_masses_by_direction_mₑ": {"along a": 0.49, "along c": 0.58, "along b": 2.0}, "hole_mass_within_layers_mₑ": 0.53, "hole_density_of_states_mass_mₑ": 0.8, "effective_density_of_valence_states_at_300_K_per_cm3": 1.8e+19, "valence_top_at": "zone-boundary point k = (0, 0.5, 0)", "distance_to_the_next_valence_band_eV": 1.02}, "structure": {"cell": {"a": 7.19, "b": 7.802, "c": 5.378}, "sites": [["Tl", "4b", 0.2517, 0.1619, 0], ["Sr", "2a", 0, 0.3981, 0.4928], ["Si", "2a", 0, 0.6098, 0.9974], ["O", "2a", 0, 0.3963, 0.0142], ["O", "2a", 0, 0.6649, 0.703], ["O", "4b", 0.1879, 0.6747, 0.1364]], "relaxed_in": "r²SCAN+rVV10", "starting_structure": "a calculated one from the Alexandria database"}, "ground_state": {"method": "r²SCAN+rVV10", "program": "dft", "energy_above_hull_meV_per_atom": 89, "magnetic_order": "none"}, "run_times": {"this_property": ["r²SCAN+rVV10 single point with band energies, 6 runs (16 atoms, 36 k-points): from 19 s (bands at 45 k-points) to 82 s (bands at 320 k-points) on 16 vCPUs (Intel Xeon), summing to 3.4 min.", "BoltzTraP2, band interpolation and Boltzmann transport (16 atoms, 2 bands, 639 irreducible k-points): 14 s on 4 vCPUs (Intel Xeon).", "Together these used 56 vCPU-minutes."]}}